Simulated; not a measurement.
{"formula": "Mn3Fe", "space_group": "Pmmm", "property": "magnetic ground state among collinear orders", "method": {"name": "r²SCAN", "program": "dft", "known_error": "On metals of V to Ni other than oxides and halides in our tests, it told rightly whether a magnet has a net moment or is an antiferromagnet in 82 of 96, made strong magnets' net moments 14% too large on average, and gave moments to 13 of 22 that have no magnetic order. Its competing phases and elements may have used one too. Put on one zero, their energies agreed within 0.13 meV per atom in nine of ten, but about one magnetic run in fifty ended in another state."}, "notes": ["The moments are spins alone, and a site's is that within a sphere whose radius is about 0.4 of its atom's shortest bond.", "A label such as Mn1 counts that element's sites, in the structure's order.", "Moments that are too large can reverse the polarisation's sign, as they do in iron.", "r²SCAN puts the magnetic metals Cr, Fe and Co too low in energy beside many of their compounds, so one that has been made can seem unstable, most of all where that element is among its competing phases.", "In our tests r²SCAN made most magnetic metals' net moments too large, a few by over half. A weak moment can be several times too large, and even a large one may not be real.", "r²SCAN's large moments on Mn made several metals' volumes over 5% too large in our tests."], "caution": "Some of these results are doubtful; see the notes after them.", "structure": {"cell": {"a": 2.854, "b": 3.25, "c": 5.704}, "sites": [["Mn", "1a", 0, 0, 0], ["Mn", "2t", 0.5, 0.5, 0.2575], ["Fe", "1c", 0, 0, 0.5]], "relaxed_in": "r²SCAN", "starting_structure": "a calculated one from the Materials Project"}, "values": {"magnetic_order": "ferrimagnetic", "kind_of_order_is_decided_in_this_method": true, "net_moment_μB_per_formula_unit": 5.56, "magnetisation_T": 1.22, "site_moments_μB": {"Mn1": -3.63, "Mn2": 3.31, "Fe": 2.71}, "spin_polarisation_at_fermi_level_percent": -34, "list_of_orders": [{"order": "the ground state's order (spins opposed in none of the Fe–Mn2 pairs at 2.57 Å, all of the Mn1–Mn2 pairs at 2.62 Å and none of the Mn2–Mn2 pairs at 2.77 Å)", "energy_meV_per_magnetic_atom": 0}, {"order": "spins opposed in half of the Fe–Mn2 pairs at 2.57 Å, all of the Mn1–Mn2 pairs at 2.62 Å and all of the Mn2–Mn2 pairs at 2.77 Å", "energy_meV_per_magnetic_atom": 47}, {"order": "spins opposed in half of the Fe–Mn2 pairs at 2.57 Å, half of the Mn1–Mn2 pairs at 2.62 Å and none of the Mn2–Mn2 pairs at 2.77 Å", "energy_meV_per_magnetic_atom": 53}, {"order": "spins opposed in all of the Fe–Mn2 pairs at 2.57 Å, all of the Mn1–Mn2 pairs at 2.62 Å and none of the Mn2–Mn2 pairs at 2.77 Å", "energy_meV_per_magnetic_atom": 153}, {"order": "Fe opposed to Mn (spins opposed in all of the Fe–Mn2 pairs at 2.57 Å, none of the Mn1–Mn2 pairs at 2.62 Å and none of the Mn2–Mn2 pairs at 2.77 Å)", "energy_meV_per_magnetic_atom": 307}]}, "ground_state": {"method": "r²SCAN", "program": "dft", "energy_above_hull_meV_per_atom": 40}, "notes_on_the_results": {"notes": ["By their coarse meshes of k-points, the list's energies can be several meV off.", "The polarisation is averaged over about 0.1 eV, and is negative since it favours the minority spin.", "The crystal's relaxation moved far from the starting structure.", "Spins are parallel out to 2.57 Å, and opposed in all of the Mn1–Mn2 pairs at 2.61 Å and in none of the Mn2–Mn2 pairs at 2.77 Å.", "This is the lowest state found from 27 collinear starts. The list's distances and energies, per Mn or Fe atom, are from rougher runs with fewer k-points, on the structure relaxed from parallel spins. Some spins of a parallel start turned over by themselves, so there is no relaxed parallel state to compare with. The list leaves out further states, from +77 up."]}}